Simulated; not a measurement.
{"series": "Capture at the (0/-1) level of defects on a site of O in wurtzite BeO", "what_changes": "the atom that is put in", "about": "These values are gathered from the members' own records, and the series may have further members that aren't given here. A pair of members is compared in the methods that have both. The methods disagree on it if two put it in opposite orders, each by more than any stated margin, and it's otherwise too close to tell if one is within that margin. Signs are counted likewise. A percentage is null where the mean size is within the margin. Agreement between methods doesn't show that they're right.", "quantities": [{"quantity": "the level above the valence band, in eV", "methods_and_checks": ["DFT, in supercells of 120 to 224 sites, with the screened hybrid HSE06, r²SCAN with 1/ε∞ of exact exchange (DD-r²SCAN), the middle-range hybrid HISS and plain r²SCAN. Each has its own band edges and its own curves, along the line between the two charges' minima. A small v is a vacancy. HSE06's levels passed their lab check, missing 55 measured ones, mostly in Si, Ge and GaN, by 0.13 eV on average (10% of the gap), while HISS's and r²SCAN's failed it. HSE06's differences within a host missed by 0.14 eV, nearly their own mean size, its only three in oxides were about 0.4 eV too shallow, and no gate oxide or silicon nitride was checked."], "members": [{"member": "v_O", "note": "-1 is never the stable charge. Its own record has further notes.", "HSE06": 8.55, "DD-r²SCAN": 9.83, "HISS": 9.38, "r²SCAN": 7.7}, {"member": "F_O", "note": "0 is never the stable charge.", "HSE06": 7.35, "r²SCAN": 6.7}], "agreement": {"margin": 0.03, "all methods": {"on_each_member's_sign": {"agree": 2, "disagree": 0}, "on_each_pair's_order": {"agree": 1, "disagree": 0}}, "r²SCAN against HSE06": {"on_each_member's_sign": {"agree": 2, "disagree": 0}, "on_each_pair's_order": {"agree": 1, "disagree": 0}, "mean_difference": -0.75, "mean_absolute_difference_as_percent_of_the_mean_size": 9.4, "mean_absolute_difference_in_changes_between_members_as_percent_of_their_mean_size": 16.7}}}, {"quantity": "the mean of the two charges' relaxation energies, in eV", "methods_and_checks": ["DFT, in supercells of 120 to 224 sites, with the screened hybrid HSE06, r²SCAN with 1/ε∞ of exact exchange (DD-r²SCAN), the middle-range hybrid HISS and plain r²SCAN. Each has its own band edges and its own curves, along the line between the two charges' minima. A small v is a vacancy. These missed their lab check: 20 in HSE06, mostly in GaN, were too large by 0.17 eV on average (53% of their mean), as an offset and not a factor, though changes within a host were good to 28%."], "members": [{"member": "v_O", "note": "-1 is never the stable charge. Its own record has further notes. r²SCAN's rests on an extended curve.", "HSE06": 1.5, "DD-r²SCAN": 1.65, "HISS": 1.64, "r²SCAN": 1.55}, {"member": "F_O", "note": "0 is never the stable charge.", "HSE06": 2.37, "r²SCAN": 2.33}], "agreement": {"margin": 0.03, "all methods": {"on_each_member's_sign": {"agree": 2, "disagree": 0}, "on_each_pair's_order": {"agree": 1, "disagree": 0}}, "r²SCAN against HSE06": {"on_each_member's_sign": {"agree": 2, "disagree": 0}, "on_each_pair's_order": {"agree": 1, "disagree": 0}, "mean_difference": 0.005, "mean_absolute_difference_as_percent_of_the_mean_size": 2.3, "mean_absolute_difference_in_changes_between_members_as_percent_of_their_mean_size": 10.3}}}, {"quantity": "the classical barrier to capturing an electron, in eV, where the level is in the gap and the curves give one under 2.5", "methods_and_checks": ["DFT, in supercells of 120 to 224 sites, with the screened hybrid HSE06, r²SCAN with 1/ε∞ of exact exchange (DD-r²SCAN), the middle-range hybrid HISS and plain r²SCAN. Each has its own band edges and its own curves, along the line between the two charges' minima. A small v is a vacancy. These missed their lab check: half of 16 in HSE06 were 0.12 to 2.3 eV where the measured activation energy is under 0.09, so a high one doesn't show that the real capture is slow."], "members": [{"member": "v_O", "note": "-1 is never the stable charge. Its own record has further notes. HSE06's, DD-r²SCAN's, HISS's and r²SCAN's rest on an extended curve.", "HSE06": 0.04, "DD-r²SCAN": 0.01, "HISS": 0.0, "r²SCAN": 0.07}, {"member": "F_O", "note": "0 is never the stable charge.", "HSE06": 0.0, "r²SCAN": 0.03}], "agreement": {"margin": 0.03, "all methods": {"on_each_member's_sign": {"agree": 0, "disagree": 0, "too_close_to_tell": 2}, "on_each_pair's_order": {"agree": 1, "disagree": 0}}, "r²SCAN against HSE06": {"on_each_member's_sign": {"agree": 1, "disagree": 0, "too_close_to_tell": 1}, "on_each_pair's_order": {"agree": 1, "disagree": 0}, "mean_difference": 0.03, "mean_absolute_difference_as_percent_of_the_mean_size": null, "mean_absolute_difference_in_changes_between_members_as_percent_of_their_mean_size": 0.0}}}]}